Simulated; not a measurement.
{"formula": "Cu2CdSiTeSe3", "space_group": "Cm", "property": "Seebeck coefficient against doping and temperature", "of": {"carriers": "electrons"}, "method": {"name": "Boltzmann equation at a constant relaxation time, on HSE06's bands with spin–orbit coupling, as our own script fitted them to its levels and r²SCAN's", "program": "The DFT code and BoltzTraP2 26.3.1", "known_error": "In our tests on 16 doped crystals with gaps under 1 eV in r²SCAN, it missed 66 measured coefficients by 20 μV/K in the median, and nine in ten by under 70."}, "notes": ["BoltzTraP2 interpolated the bands from 416 k-points that symmetry leaves distinct, and misses further points near the edges by about 1 meV.", "Each mass is that of one parabolic band with as many electrons and the same conductivity or Seebeck coefficient.", "The values without an axis are for grains of all orientations side by side. In so low a symmetry the axes are the conductivity's principal ones, which are found anew at each doping and temperature.", "While one sign of carrier conducts, the coefficient depends on how the relaxation time changes with energy, and not on its length. The second set of values has scattering in proportion to the density of states, which in doped crystals missed measurements by more, nearly always falling short, and sometimes had the wrong sign.", "Doping only moves the Fermi level in the static crystal's bands, which is crude at 10²¹ per cm³. Phonon drag and polarons are left out, and whether the crystal can be so doped or so heated isn't calculated.", "The remaining notes are on the crystal's structure and ground state.", "r²SCAN puts Cu's and Ag's filled d levels too high, so such a compound's gap is typically 0.6 to 1.1 eV too narrow, and can close."], "caution": "Some of these results are doubtful; see the notes after them.", "values": {"net_doping_per_cm3": [1e+18, 1e+19, 1e+20, 1e+21], "seebeck_coefficient_microvolt_per_K": {"300 K": [-242, -91, -42, null], "600 K": [-340, -164, -80, null], "900 K": [-414, -231, -117, null]}, "seebeck_coefficient_with_scattering_by_density_of_states_microvolt_per_K": {"300 K": [-188, -54, 0, null], "600 K": [-275, -100, 1, null], "900 K": [-329, -142, -13, null]}, "seebeck_coefficient_by_axis_microvolt_per_K": {"best conducting": {"300 K": [-245, -93, -49, null], "600 K": [-347, -172, -92, null], "900 K": [-426, -244, -131, null]}, "second": {"300 K": [-241, -89, -38, null], "600 K": [-337, -161, -72, null], "900 K": [-407, -223, -107, null]}, "third": {"300 K": [-241, -89, -37, null], "600 K": [-336, -159, -71, null], "900 K": [-405, -221, -105, null]}}, "conductivity_over_relaxation_time_1e18_per_ohm_m_s": {"300 K": [0.19, 1.7, 12, null], "600 K": [0.17, 1.6, 11, null], "900 K": [0.15, 1.4, 11, null]}, "conductivity_over_relaxation_time_by_axis_1e18_per_ohm_m_s": {"best conducting": {"300 K": [0.2, 1.9, 15, null], "600 K": [0.19, 1.8, 15, null], "900 K": [0.17, 1.7, 14, null]}, "second": {"300 K": [0.19, 1.7, 11, null], "600 K": [0.17, 1.6, 10, null], "900 K": [0.15, 1.4, 9.7, null]}, "third": {"300 K": [0.18, 1.6, 9.5, null], "600 K": [0.16, 1.5, 9.2, null], "900 K": [0.14, 1.3, 8.6, null]}}, "undoped_seebeck_coefficient_microvolt_per_K": {"900 K": -460}, "undoped_seebeck_coefficient_with_scattering_by_density_of_states_microvolt_per_K": {"900 K": -713}, "undoped_seebeck_coefficient_by_axis_microvolt_per_K": {"best conducting": {"900 K": -382}, "second": {"900 K": -478}, "third": {"900 K": -548}}, "undoped_conductivity_over_relaxation_time_1e18_per_ohm_m_s": {"900 K": 0.0016}, "undoped_conductivity_over_relaxation_time_by_axis_1e18_per_ohm_m_s": {"best conducting": {"900 K": 0.0019}, "second": {"900 K": 0.0016}, "third": {"900 K": 0.0014}}, "undoped_carriers_of_each_sign_per_cm3": {"900 K": 8700000000000000.0}, "fermi_level_above_the_conduction_band_bottom_eV": {"300 K": [0.0, 0.11, 0.37, null], "600 K": [-0.07, 0.08, 0.35, null], "900 K": [-0.16, 0.04, 0.32, null]}, "conductivity_mass_in_electron_masses": {"300 K": [0.15, 0.16, 0.24, null], "600 K": [0.16, 0.18, 0.25, null], "900 K": [0.19, 0.2, 0.26, null]}, "seebeck_mass_in_electron_masses": {"300 K": [0.14, 0.15, 0.3, null], "600 K": [0.15, 0.16, 0.3, null], "900 K": [0.18, 0.19, 0.31, null]}, "highest_power_factor_over_relaxation_time_1e10_W_per_m_K2_s": {"300 K": 2.2, "600 K": 8.4, "900 K": 18}, "doping_at_that_power_factor_per_cm3": {"300 K": 2e+20, "600 K": 2e+20, "900 K": 3e+20}, "seebeck_coefficient_at_that_power_factor_microvolt_per_K": {"300 K": -35, "600 K": -61, "900 K": -87}, "with_a_coefficient_of_at_least_100_microvolt_per_K": {"highest_power_factor_over_relaxation_time_1e10_W_per_m_K2_s": {"300 K": 1.5, "600 K": 5.3, "900 K": 17}, "doping_at_that_power_factor_per_cm3": {"300 K": 5e+18, "600 K": 4e+19, "900 K": 2e+20}, "seebeck_coefficient_at_that_power_factor_microvolt_per_K": {"300 K": -128, "600 K": -100, "900 K": -101}}, "gap_of_these_bands_eV": 1.28}, "structure": {"cell": {"a": 8.287, "b": 8.237, "c": 6.878, "beta": 126.03}, "sites": [["Cu", "4b", 0, 0.2373, 0], ["Cd", "2a", 0.4943, 0, 0.4776], ["Si", "2a", 0.9767, 0, 0.4798], ["Te", "2a", 0.3524, 0, 0.7599], ["Se", "2a", 0.8913, 0, 0.7448], ["Se", "4b", 0.3576, 0.2779, 0.2237]], "relaxed_in": "r²SCAN", "starting_structure": "a calculated one from the Open Quantum Materials Database"}, "ground_state": {"method": "r²SCAN", "program": "dft", "energy_above_hull_meV_per_atom": 21, "magnetic_order": "none"}, "notes_on_the_results": {"notes": ["The bands are r²SCAN's, corrected by a fit to HSE06's own levels at 40 k-points. Near the edges the fit misses a point that is left out of it by about 6 meV, on average.", "The bands have a gap of 1.28 eV, against a gap of 0.63 eV in r²SCAN with spin–orbit coupling.", "Within 0.3 eV of their bottom, the conduction bands have minima at Γ (one valley) and at the zone-boundary point k = (0, 1, 0) (one valley, 0.28 eV higher). Here k is in the reciprocal axes of the conventional cell. Near the valence band's top the fit misses one of HSE06's own levels by 31 meV. Valleys with a barrier of under 15 meV between them count as one.", "The undoped values hang on the gap, and the coefficient above all on the assumption that electrons and holes have the same relaxation time. At 900 K they hold only for a perfect crystal, since a real one's defects can outnumber so few carriers. At 300 and 600 K the gap is too wide for the sums to give them.", "A null Seebeck coefficient at one doping is where the Fermi level would lie over 0.5 eV beyond the gap, which wasn't calculated.", "The highest power factor is sought among the dopings of 10¹⁷ to 10²¹ per cm³ that give the coefficient the carriers' own sign, and leave the Fermi level within 0.5 eV of the gap. At 600 and 900 K it is still rising at one of those limits. At 300, 600 and 900 K its coefficient is under 100 μV/K in size, so the carriers' own conduction of heat would leave a poor thermoelectric."]}, "run_times": {"this_property": ["r²SCAN+SOC single point with band energies, 7 runs (8 atoms, 5×5×5 k-mesh): from 24 s (bands at 8 k-points) to 54 s (bands at 91 k-points) on 16 vCPUs (AMD EPYC), summing to 5.0 min.", "Gaussian-process model of a hybrid's correction to the bands, 3 runs: 3 to 4 s each on 4 vCPUs (Intel Xeon), summing to 10 s.", "HSE06+SOC single point with band energies, 2 runs (8 atoms, 16 k-points, light settings): 3.6 min (bands at 18 k-points) and 4.1 min (bands at 14 k-points) on 16 vCPUs (AMD EPYC).", "BoltzTraP2, band interpolation and Boltzmann transport (8 atoms, 12 bands, 416 irreducible k-points): 21 s on 4 vCPUs (Intel Xeon).", "BoltzTraP2, band interpolation and search for valleys (8 atoms, 12 bands, 416 irreducible k-points): 19 s on 4 vCPUs (Intel Xeon).", "Together these used 3.5 vCPU-hours."]}}